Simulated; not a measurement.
{"formula": "Mg2Si2AsP3", "space_group": "C2", "property": "point defect", "of": {"defect": "interstitial H"}, "method": {"name": "r²SCAN supercell at one k-point, searched from several starting structures in PBEsol, corrected for its size, and set against HSE06's band edges", "program": "VASP 6.6.1, with our DFT code for the band edges and the permittivity, and pydefect 0.10.1 for the correction", "known_error": "Hydrogen's levels were 0.07 eV from measured ones on average in eight semiconductors; formation energies were 0.5 eV off for Schottky and Frenkel pairs, nearly all in halides, and a like calculation of neutral oxygen vacancies was 0.8 eV off."}, "notes": ["Charges from +1 to −1 were calculated, in a supercell of 48 atoms whose images lie 10.5 Å apart. There, at one mean-value k-point, away from Γ, VASP relaxed 13 defect structures with PBEsol, and then, with r²SCAN, the best at each charge that the defect held. A relaxation stops, often at its first step in the second functional, once it is predicted to gain under 4 meV more in the first or 8 meV in the second, and that gain is counted. One that runs out of steps may have up to 50 meV left. The size correction (after Kumagai and Oba) uses a static permittivity of 10.2 to 10.6 by axis.", "H₂ is taken as no richer than at 1000 K and 1 bar, and all else is at 0 K.", "Only its likeliest places were calculated, so a lower one may have been missed. Only the nearest neighbours are listed, so longer bonds may be left out.", "The remaining notes are on the crystal's structure and ground state.", "The gap in r²SCAN is typically 20 to 30% too narrow, by our tests."], "structure": {"cell": {"a": 11.771, "b": 5.752, "c": 5.788, "beta": 118.86}, "sites": [["Mg", "4c", 0.129, 0, 0.8723], ["Si", "4c", 0.127, 0.512, 0.3821], ["As", "2a", 0, 0.2937, 0], ["P", "2b", 0, 0.7171, 0.5], ["P", "4c", 0.2502, 0.2594, 0.7063]], "relaxed_in": "r²SCAN", "starting_structure": "a calculated one from the Open Quantum Materials Database"}, "values": {"host_band_gap_eV": 1.93, "stable_charges": [1, -1], "transition_levels": [{"charges": "+1/-1", "above_valence_band_eV": 1.39, "below_conduction_band_eV": 0.54}], "formation_energy_with_fermi_level_at_valence_band_top_eV": {"+1": 0.39, "-1": 3.18}, "formation_energy_with_fermi_level_in_mid_gap_eV": 1.35, "growth_for_these_energies": {"favours_the_defect": "most", "chemical_potentials_from_elements_at_0_K_eV": {"H": -0.71}, "in_equilibrium_with": ["H₂ gas at 1000 K and 1 bar"]}}, "ground_state": {"method": "r²SCAN", "program": "our DFT code", "energy_above_hull_meV_per_atom": 3, "magnetic_order": "none"}, "notes_on_the_results": {"notes": ["Aligned by the mean electrostatic potential, HSE06's valence-band top lies 0.29 eV below r²SCAN's, and its conduction-band bottom 0.07 eV above r²SCAN's, whose gap is 1.58 eV with the supercell's settings. Unless it is said below, a deep level stays put while those edges move, so its depth changes by that edge's shift.", "The level (+1/−1) takes more than one electron at once (negative U), and there the charge 0 lies 0.49 eV higher by a hydrogen-like estimate.", "At a charge of +1, it has 1 P at 1.41 Å. At a charge of −1, it has 1 Si at 1.61 Å and 2 Mg at 2.24 Å."]}, "run_times": {"this_property": ["Our DFT code, r²SCAN single point (8 atoms, 60 k-points): 11 s on 4 vCPUs (AMD EPYC).", "Our DFT code, HSE06 single point with band energies (8 atoms, 60 k-points, bands at 4 k-points): 62 s on 16 vCPUs (AMD EPYC).", "Our DFT code, r²SCAN single point with band energies (8 atoms, 5×5×5 k-mesh, bands at 4 k-points): 10 s on 4 vCPUs (AMD EPYC).", "Our DFT code, r²SCAN DFPT Γ-point phonons, permittivity and Born charges with their ground state (8 atoms, 96 k-points, further k-points of its own for the field's response): 38 s on 16 vCPUs (AMD EPYC).", "pydefect, finite-size charge corrections, 13 runs: 2 to 3 s each on 4 vCPUs (AMD EPYC), summing to 29 s.", "Its runs, timed or not, include those on the perfect crystal, and any on an element, but not those behind its hull of competing phases."]}}